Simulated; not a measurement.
{"formula": "CePt2Si2", "space_group": "P4/nmm", "property": "magnetic ordering temperature, exchange couplings and magnons", "method": {"name": "r²SCAN linear response, with a classical Monte Carlo", "program": "The DFT code and UppASD 6.0.2"}, "notes": ["The spins are turned slightly, with all the electrons free to relax, and the energy is mapped on E = −Σ J e·e over pairs of unit vectors, so a positive J favours parallel spins.", "The response is on a k-mesh of 256 points, with 212 empty bands and a smearing of 0.1 eV.", "The Curie–Weiss temperature is much rougher than an ordering temperature, and can have the wrong sign where couplings compete.", "The remaining notes are on the crystal's structure and ground state.", "r²SCAN leaves the 4f electron of trivalent Ce at the Fermi level, which can make an insulator a metal. A partly filled 4f shell has several states in r²SCAN, and a calculation can end in one that is up to 0.1 eV per atom above the lowest.", "r²SCAN can give a metal moments that are too large, or that the real one lacks, and can choose the wrong order."], "caution": "Some of these results are doubtful; see the notes after them.", "structure": {"origin_choice": 2, "cell": {"a": 4.271, "c": 9.774}, "sites": [["Ce", "2c", 0.25, 0.25, 0.2561], ["Pt", "2a", 0.75, 0.25, 0], ["Pt", "2c", 0.25, 0.25, 0.6208], ["Si", "2b", 0.75, 0.25, 0.5], ["Si", "2c", 0.25, 0.25, 0.8695]], "relaxed_in": "r²SCAN", "starting_structure": "a calculated one from the Materials Project"}, "values": {"neel_temperature_K": null}, "measured": ["Measurements find no magnetic order, down to 0.06 K, by muon spin relaxation, on single crystals (Dalmas de Réotier et al., Physical Review B, 1997)."], "ground_state": {"method": "r²SCAN", "program": "dft", "energy_above_hull_meV_per_atom": 0, "magnetic_order": "antiferromagnetic"}, "notes_on_the_results": {"notes": ["Because of the f moments of Ce, none of the figures below is given as a value.", "In this calculation it is a metal. Its spins are Ce 0.89 μB, with what they induce around them. Spin–orbit coupling is left out, and the functional describes the f moments of Ce badly, so what follows may be far from the truth.", "The chief couplings in meV, each with the first atom's number of such neighbours and how their spins lie: Ce–Ce −3.34 (4 at 4.27 Å, opposed), −0.27 (2 at 5.64 Å, opposed), −0.12 (2 at 5.64 Å, parallel), −2.03 (4 at 5.85 Å, half opposed), +0.73 (2 at 6.04 Å, parallel), −0.03 (2 at 6.04 Å, parallel), +0.17 (4 at 8.27 Å, parallel), +0.11 (4 at 8.27 Å, opposed), +0.76 (2 at 10.35 Å, parallel), +0.45 (2 at 10.35 Å, opposed). They are chosen by strength, number and nearness, and the strongest left out is Ce–Ce −0.85 (2 at 9.77 Å, parallel).", "All of one atom's couplings add up to: Ce +13.7 meV. In such a sum each counts as positive where it favours this order. The model fades them out between 7 and 14 Å, and each sum is of the faded ones, though the chief couplings are given whole. Pairs that the crystal's symmetry relates have different couplings in this order, which no Heisenberg model on a rigid lattice would give. The couplings are therefore averaged, and then add up to: Ce +13.6 meV. In the model, parallel spins lie 16 meV per spin above this order, with the structure held.", "Cooled in UppASD, the model ends in a spiral or canted state, 1.4 meV per spin below this order. That gain is 17.3% of the cooled state's energy. In that state the Ce–Ce pairs at 8.27 Å that are opposed in this order have a mean cosine of +0.91, and the Ce–Ce pairs at 9.77 Å that are parallel in this order have a mean cosine of −1.00. That is for the averaged couplings. With those that were calculated, a small turn lowers this order's energy markedly, so a canted state or another order may lie lower.", "In a classical Monte Carlo (UppASD) the cooled state orders at 42 K, against 64 K in mean field. That state isn't the collinear order that was calculated. Couplings from small turns may not hold so far from the calculated order, so they suggest only that turning some spins would lower it. Moments this small change their size as they turn, which the model leaves out, so the temperatures may be wrong by a factor of two or more. The Curie–Weiss temperature is −73 K."]}, "run_times": {"this_property": ["r²SCAN single point (20 atoms, 75 k-points, spin-polarised, light settings): 37 s on 16 vCPUs (AMD EPYC).", "r²SCAN single point with exchange couplings (20 atoms, 256 k-points, spin-polarised): 30 min on 32 vCPUs (AMD EPYC).", "UppASD, classical Heisenberg Monte Carlo temperature scan with the model's ground state (4 spins and 284 couplings per cell, supercells of some thousands of spins): 41 s on 16 vCPUs (AMD EPYC).", "Together these used 16 vCPU-hours."]}}